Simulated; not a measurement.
{"material": "amorphous La₆₀Ti₂₅Zr₁₀Ta₅ oxide", "nominal_atomic_percent": {"La": 22.02, "O": 63.3, "Ta": 1.83, "Ti": 9.17, "Zr": 3.67}, "how_its_cells_were_made": "The learned potential PET-MAD-S 1.6 cooled 6 melts of about 100 atoms (starting temperature 3500 to 4100 K) at 76 to 90 K/ps, with its pressure corrected to DFT's, to 45% of their starting temperature, and then to 300 K in a few ps. VASP, in r²SCAN+rVV10 without spin, then relaxed each glass's atoms and volume at 0 K. Springs kept the hot anions from pairing. So fast a quench leaves more disorder than a real glass has, and the composition may really crystallise or unmix.", "cell": "Number 2 of 6. One cell's values scatter about the glass's.", "atoms_in_the_cell": {"La": 22, "O": 62, "Ta": 2, "Ti": 9, "Zr": 3}, "structure": {"method": "A learned potential's quench, last relaxed in r²SCAN+rVV10 by our DFT code.", "cubic_cell_side_angstrom": 11.31, "positions_angstrom": {"La": [[11.1, 9.0, 6.42], [1.07, 0.89, 0.35], [4.28, 9.74, 9.49], [6.91, 7.69, 0.23], [2.57, 6.37, 9.1], [6.25, 0.85, 8.4], [9.85, 6.34, 8.34], [6.48, 8.67, 6.82], [0.5, 1.62, 5.07], [8.69, 8.49, 3.32], [7.99, 4.15, 10.54], [4.24, 2.67, 10.6], [8.06, 4.19, 6.0], [3.64, 1.11, 3.0], [3.22, 6.83, 4.54], [11.03, 7.13, 0.62], [7.52, 0.79, 5.0], [6.93, 0.64, 0.85], [9.77, 1.15, 8.13], [0.83, 9.81, 3.29], [4.28, 3.39, 6.27], [1.6, 4.1, 2.43]], "O": [[2.36, 8.5, 10.54], [6.73, 9.23, 9.2], [6.6, 5.22, 1.62], [2.39, 2.68, 4.07], [9.78, 0.66, 0.74], [6.66, 2.38, 10.14], [9.19, 8.51, 10.39], [5.6, 10.96, 2.84], [10.54, 5.32, 6.2], [7.11, 9.66, 4.73], [3.89, 8.58, 2.88], [0.69, 4.99, 8.42], [1.71, 7.66, 1.91], [0.1, 10.05, 11.07], [4.73, 8.53, 0.25], [8.27, 1.29, 2.92], [10.07, 5.51, 10.5], [7.93, 10.93, 7.33], [1.27, 5.4, 4.62], [4.09, 4.98, 3.13], [6.47, 2.31, 6.62], [10.36, 9.21, 1.86], [9.9, 3.02, 9.46], [5.75, 5.23, 6.47], [2.68, 5.75, 6.74], [6.47, 8.03, 2.72], [8.72, 6.81, 1.53], [0.5, 7.72, 8.69], [6.5, 5.93, 10.13], [7.26, 4.1, 3.77], [8.84, 3.76, 1.48], [1.65, 2.57, 9.73], [2.54, 10.49, 1.47], [4.83, 10.38, 7.21], [7.93, 9.83, 1.18], [4.41, 4.55, 8.88], [10.94, 5.65, 2.48], [10.48, 10.15, 8.44], [0.69, 0.79, 7.38], [1.95, 8.67, 5.21], [10.75, 3.26, 3.73], [5.2, 2.55, 4.14], [8.82, 6.01, 4.15], [5.49, 2.61, 1.46], [2.3, 9.52, 7.66], [9.3, 2.05, 6.04], [8.52, 11.11, 10.03], [10.72, 10.6, 4.95], [0.43, 0.86, 2.71], [8.81, 8.26, 7.44], [10.82, 7.76, 4.37], [3.88, 1.76, 8.09], [1.76, 3.11, 6.76], [5.02, 0.33, 10.61], [4.64, 8.67, 5.27], [4.87, 7.27, 8.31], [1.54, 5.38, 11.1], [2.76, 11.21, 5.01], [0.05, 3.03, 0.8], [2.8, 2.32, 1.13], [2.18, 0.02, 9.59], [7.81, 5.13, 8.13]], "Ta": [[3.07, 8.73, 1.16], [5.62, 3.91, 2.82]], "Ti": [[1.13, 4.79, 6.58], [5.77, 5.66, 8.38], [9.56, 10.2, 0.35], [2.08, 1.47, 8.34], [8.3, 5.22, 2.45], [3.26, 9.84, 6.09], [10.76, 5.95, 4.26], [8.56, 9.57, 8.97], [5.56, 9.29, 3.58]], "Zr": [[0.94, 9.6, 9.33], [9.97, 2.18, 2.26], [0.2, 4.02, 10.3]]}}, "density": {"method": "The volume that VASP's r²SCAN+rVV10 gave after the learned potential's quench.", "known_error": "It was 4% from the measured density (root mean square) in 45 oxide glasses and dense films.", "g_per_cm3": 5.87}, "thermal_conductivity": {"method": "Calculated by the harmonic theory of Allen and Feldman, in r²SCAN+rVV10 without spin, by our plane-wave PAW DFT code. That relaxed the cell's atoms again at its volume, to 0.003 eV/Å, and found its force constants by perturbation theory, at 500 eV and Γ. They were interpolated to 4×4×4 wavevectors, with the long-ranged forces of the Born charges. A mode's diffusivity sums its couplings to the others by the heat flux, and we gave that sum's delta function a Gaussian's standard deviation of 0.97 meV, which is four spacings of the lower half of the modes. The modes have Bose–Einstein statistics, and the structure is frozen at every temperature. Anharmonicity, the long free paths of sound waves, any electrons' heat and a film's interfaces are left out.", "known_error": "It usually reads low, and it failed its check on films. For about 55 bulk oxide glasses at room temperature, it gave a median 0.8 of the measured value, and 0.65 to 1.1 for eight in ten. About a quarter of those were measured as diffusivities, which we multiplied by our own heat capacities. For 19 oxide and nitride films the median was 0.8 too, but that range was 0.5 to 1.6, and it predicted the changes between one laboratory's films no better than assuming none. In–Zn and In–Ga–Zn oxides read 0.45 to 0.75, and no oxide of Hf or Zr could be checked. Other temperatures are nearly unchecked, and the cold values can be much lower still, as Si₃N₄'s was at 100 K.", "cautions": ["Some of these results are doubtful; see the notes after them."], "at_300_k_w_per_m_k": 0.781, "along_x_y_and_z_at_300_k_w_per_m_k": [0.831, 0.704, 0.809], "by_temperature_w_per_m_k": {"100 K": 0.407, "150 K": 0.553, "200 K": 0.657, "250 K": 0.73, "300 K": 0.781, "400 K": 0.844, "500 K": 0.878, "600 K": 0.898}, "notes_on_the_results": {"cautions": ["In this cell, some interpolated modes away from Γ are imaginary, and are left out."]}}, "dielectric_response": {"method": "Perturbation theory in r²SCAN+rVV10 by our DFT code, on a shifted 2×2×2 mesh, with the ions' part from the harmonic modes at Γ. One soft mode can dominate that part in a cell.", "known_error": "These weren't themselves checked against measurements. In 356 oxide cells both constants were a median 2% above those of a method in VASP, whose static constant erred by about 25% against measured oxides. That one was 1.6 to 1.8 times too high for five of nine films with much La or Zr, and only 0.4 to 0.6 of the four highest measured constants, those of Nb₂O₅, SrTa₂O₆, LaLuO₃ and a bismuth borate.", "electronic_dielectric_constant": 4.45, "static_dielectric_constant": 26.7, "mean_born_charges_e": {"La": 4.2, "O": -2.57, "Ta": 5.39, "Ti": 4.49, "Zr": 5.34}}, "run_times": ["r²SCAN+rVV10 relaxation, perturbation theory with a field and Allen–Feldman sums in our DFT code (98 atoms): 752 s on 16 vCPUs (AMD EPYC)."]}